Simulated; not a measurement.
{"formula": "Sr4HfZr3O12", "space_group": "P-1", "property": "relaxed structure and formation energy", "method": {"name": "r²SCAN", "program": "dft", "known_error": "On oxides and halides in our tests, it missed measured formation enthalpies by 0.07 eV per atom and volumes by 1% on average. Its competing phases and elements may have used any of our builds. Put on one zero, their energies agreed within 0.13 meV per atom in nine of ten, but about one magnetic run in fifty ended in another state."}, "notes": ["A learned potential took the relaxation's first steps, and DFT finished it. No distortion of lower symmetry was looked for, except any that an order of spins or orbitals brings, so the crystal may be unstable against one.", "The values with spin–orbit coupling rest on a further run, with no atom moved. All the others leave it out.", "The hull is built from a list of measured and predicted phases of these elements, in the same method. Most of those were relaxed by a learned potential and then loosely by DFT, which in a few left the potential's cell as it was.", "In our tests the cohesive energies of 22 transition metals missed by 0.4 eV per atom on average, and a compound carries its elements' errors in proportion.", "A label such as Sr1 counts that element's sites, in the structure's order.", "The formation energy is relative to fcc Sr (ferromagnetic in r²SCAN, unlike the real metal; the moments lower that metal by about 8 meV per Sr atom), hcp Hf, ω-Zr (lower in r²SCAN than its usual form) and O₂ molecules.", "Our list of phases has no other structure of this formula, so none was compared.", "The gap in r²SCAN is typically 20 to 30% too narrow, by our tests."], "caution": "Some of these results are doubtful; see the notes after them.", "values": {"formation_energy_eV_per_atom": -3.607, "energy_above_hull_meV_per_atom": 0, "cohesive_energy_eV_per_atom": 6.84, "band_gap_eV": 4.37, "density_g_per_cm3": 5.97, "volume_Å3_per_atom": 13.83, "magnetic_order": "none", "formation_energy_with_spin_orbit_eV_per_atom": -3.607, "band_gap_with_spin_orbit_eV": 4.35, "dimensions_of_bonding": 3, "is_polar": false, "nearest_neighbours_Å": {"Hf–O": 2.09, "Zr–O": 2.09, "Sr–O": 2.52}, "neighbours": {"Sr1 and Sr2": "10 O at 2.52 to 3.29 Å [2 more O at 3.42 to 3.45 Å]", "Hf": "6 O at 2.09 Å [HfO₆ octahedron]", "Zr1, Zr2 and Zr3": "6 O at 2.09 to 2.10 Å [ZrO₆ octahedron]", "O1": "1 Hf at 2.09 Å, 1 Zr at 2.10 Å (Hf–O–Zr 156°) and 4 Sr (2 at 2.52 to 2.68 and 2 at 3.22 to 3.29 Å)", "O2 and O5": "2 Zr at 2.10 Å (156° apart) and 3 Sr at 2.54 to 2.90 Å", "O3 and O4": "1 Hf at 2.09 Å, 1 Zr at 2.10 Å (Hf–O–Zr 157°) and 3 Sr at 2.56 to 2.90 Å", "O6": "2 Zr at 2.09 and 2.10 Å (156° apart) and 4 Sr (2 at 2.52 to 2.68 and 2 at 3.22 to 3.29 Å)"}, "shortest_distances_of_other_pairs_Å": {"Sr–Hf": 3.42, "Sr–Zr": 3.42}, "lowest_mixture_of_other_formulas": [{"formula": "SrZrO3", "space_group": "Pnma", "share_of_atoms": 0.75, "formation_energy_eV_per_atom": -3.592, "structure_is_from": "the Materials Project"}, {"formula": "SrHfO3", "space_group": "Pnma", "share_of_atoms": 0.25, "formation_energy_eV_per_atom": -3.652, "structure_is_from": "the Materials Project"}], "energy_above_that_mixture_meV_per_atom": 0}, "structure": {"cell": {"a": 5.787, "b": 5.829, "c": 8.198, "alpha": 89.99, "beta": 89.99, "gamma": 90}, "sites": [["Sr", "2i", 0.0065, 0.5296, 0.7507], ["Sr", "2i", 0.4936, 0.0294, 0.7507], ["Hf", "1a", 0, 0, 0], ["Zr", "1b", 0, 0, 0.5], ["Zr", "1e", 0.5, 0.5, 0], ["Zr", "1h", 0.5, 0.5, 0.5], ["O", "2i", 0.0727, 0.0174, 0.2489], ["O", "2i", 0.2135, 0.2862, 0.5385], ["O", "2i", 0.2158, 0.2821, 0.9617], ["O", "2i", 0.2821, 0.784, 0.9615], ["O", "2i", 0.2864, 0.7863, 0.5389], ["O", "2i", 0.4265, 0.5181, 0.2498]], "relaxed_in": "r²SCAN", "before_relaxation": {"source": "a guess, made by putting other elements into another crystal's structure, and relaxing or resizing it with learned potentials", "space_group": "P-1", "cell": {"a": 5.782, "b": 5.83, "c": 8.194, "alpha": 89.98, "beta": 90, "gamma": 89.99}, "sites": [["Sr", "2i", 0.0065, 0.5289, 0.7507], ["Sr", "2i", 0.4937, 0.0289, 0.7507], ["Hf", "1a", 0, 0, 0], ["Zr", "1b", 0, 0, 0.5], ["Zr", "1e", 0.5, 0.5, 0], ["Zr", "1h", 0.5, 0.5, 0.5], ["O", "2i", 0.0736, 0.0178, 0.2491], ["O", "2i", 0.2129, 0.2864, 0.5387], ["O", "2i", 0.217, 0.2809, 0.961], ["O", "2i", 0.2814, 0.7823, 0.9607], ["O", "2i", 0.2869, 0.7864, 0.5392], ["O", "2i", 0.4257, 0.5188, 0.2499]]}}, "notes_on_the_results": {"notes": ["Through its 10 O, each Sr shares faces with 2 Sr, 1 Hf and 3 Zr, edges with 4 Sr, 1 Hf and 3 Zr, and corners with 8 Sr. Through its 6 O, Hf shares faces with 4 Sr, edges with 4 Sr, and corners with 6 Zr. Through its 6 O, Zr1 shares faces with 4 Sr, edges with 4 Sr, and corners with 2 Hf and 4 Zr (Zr–O–Zr 156°). Through its 6 O, Zr2 shares faces with 4 Sr, edges with 4 Sr, and corners with 4 Hf and 2 Zr (Zr–O–Zr 156°). Through its 6 O, Zr3 shares faces with 4 Sr, edges with 4 Sr, and corners with 6 Zr (Zr–O–Zr 156°).", "The relaxed crystal is itself among the listed phases, one built by analogy with a form of Sr₄Zr₃TiO₁₂.", "No moments survive from a start with parallel spins.", "Whether the band gap is direct is left open, since the calculated cell is nearly 2 copies of a smaller one, whose bands it folds together."]}, "run_times": {"relaxation_and_ground_state": ["The learned potential PET-MAD, first guess at the structure, which DFT may not use (20 atoms): 14 s on 4 vCPUs (AMD EPYC).", "r²SCAN single point, 2 runs (20 atoms): 9 s (36 k-points, spin-polarised) and 16 s (150 k-points) on 16 vCPUs (AMD EPYC).", "r²SCAN single point (20 atoms, 24 k-points): 8 s on 4 vCPUs (AMD EPYC).", "r²SCAN relaxation (20 atoms, 36 k-points, 5 steps): 12 s on 16 vCPUs (AMD EPYC).", "r²SCAN single point with band energies, 2 runs (20 atoms, 36 k-points): 14 s (bands at 30 k-points) and 17 s (bands at 131 k-points) on 16 vCPUs (AMD EPYC).", "r²SCAN+SOC single point with band energies (20 atoms, 24 k-points, bands at 15 k-points): 15 s on 16 vCPUs (AMD EPYC).", "Together these used 24 vCPU-minutes."]}}